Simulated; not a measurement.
{"material": "amorphous As₃₆Ge₂₇Te₃₇", "nominal_atomic_percent": {"As": 36.0, "Ge": 27.0, "Te": 37.0}, "how_its_cells_were_made": "A learned potential (a NEP) cooled 6 melts of about 100 atoms (starting temperature 1200 K) at 0.7 K/ps, under 0.3 GPa, and another, PET-MAD, annealed them. VASP, in r²SCAN+rVV10 without spin, then relaxed each glass's atoms and volume at 0 K. The melts were cooled under a load, which was chosen to bring six trial glasses near their measured densities. So fast a quench leaves more disorder than a real glass has, and the composition may really crystallise or unmix.", "cells": 6, "density": {"method": "The volume that VASP's r²SCAN+rVV10 gave after the learned potential's quench.", "known_error": "It was about 4% under the measured density in 32 chalcogenide glasses and films.", "g_per_cm3": 5.21}, "thermal_conductivity": {"method": "Calculated by the harmonic theory of Allen and Feldman, in r²SCAN+rVV10 without spin, by our plane-wave PAW DFT code. That relaxed each cell's atoms again at its volume, to 0.003 eV/Å, and found its force constants by perturbation theory, at 300 eV and Γ. They were interpolated to 4×4×4 wavevectors, with the long-ranged forces of the Born charges. Those forces are left out in cells 1, 3, 4, 5 and 6, and the levels there are smeared by 0.05 eV. A mode's diffusivity sums its couplings to the others by the heat flux, and we gave that sum's delta function a Gaussian's standard deviation of 0.37 to 0.39 meV, which is four spacings of the lower half of the modes. The modes have Bose–Einstein statistics, and the structure is frozen at every temperature. Anharmonicity, the long free paths of sound waves, any electrons' heat and a film's interfaces are left out.", "known_error": "It usually reads low, and it failed its check on changes. For about 35 chalcogenide glasses and films at room temperature, it gave a median of about 0.75 of the measured value, and 0.6 to 1.15 for eight in ten. Most bulk selenides read about 0.7, as did Ge₂Sb₂Te₅, the best-measured film, while one laboratory's films and two Te-rich glasses mostly read high. It followed the changes among bulk Ge–Ga–Se glasses, but among like tellurides it did worse than assuming none. Other temperatures are unchecked, and many such glasses soften or crystallise below 600 K.", "numerical_tests": "In tests on about ten chalcogenide cells, another k-point moved the value at 300 K by up to 4%, and the recommended 500 eV by about 1% at most. Leaving out the Born charges' forces lowered it by 2 to 6%. VASP's force constants, with our own sum, gave 7% more in one cell. Twice the atoms moved GeSe₂'s by −1 ± 3%.", "cautions": ["Some of these results are doubtful; see the notes after them."], "at_300_k_w_per_m_k": 0.149, "its_standard_error_over_the_cells": 0.004, "by_cell_at_300_k_w_per_m_k": {"1": 0.16, "2": 0.132, "3": 0.157, "4": 0.158, "5": 0.145, "6": 0.144}, "thermal_diffusivity_at_300_k_mm2_per_s": 0.112, "by_temperature_w_per_m_k": {"100 K": 0.137, "150 K": 0.144, "200 K": 0.147, "250 K": 0.148, "300 K": 0.149, "400 K": 0.15, "500 K": 0.15, "600 K": 0.151}, "notes_on_the_results": {"cautions": ["In cells 3 and 4, some interpolated modes away from Γ are imaginary, and are left out.", "Cell 1: Its response to a field was very uneven, or off by over 10% by the program's estimate, so it was run again without the field."]}}, "minimum_thermal_conductivity": {"method": "Cahill and Pohl's formula, for comparison, with the speeds of sound from Voigt's averages of VASP's r²SCAN+rVV10 elastic constants. For those a learned potential proposed how the ions follow a strain.", "known_error": "It reads high. For about 35 chalcogenides, the value at 300 K was a median 1.3 times the measured one, and 1.1 to 2.1 for eight in ten. Such cells' Young's moduli average about 14% under the measured ones, so the speeds are probably a little low.", "longitudinal_and_transverse_speeds_km_per_s": [2.58, 1.44], "at_300_k_w_per_m_k": 0.31, "at_high_temperature_w_per_m_k": 0.32}, "thermodynamics": {"method": "Our harmonic sums over the same r²SCAN+rVV10 modes of our DFT code, at constant volume.", "known_error": "They weren't checked against measurements. They leave out anharmonicity, expansion, the glass transition and the configurational entropy.", "heat_capacity_j_per_g_k": {"100 K": 0.193, "150 K": 0.227, "200 K": 0.242, "250 K": 0.25, "300 K": 0.255, "400 K": 0.259, "500 K": 0.262, "600 K": 0.263}, "vibrational_entropy_at_300_k_j_per_k_and_mole_of_atoms": 42.4, "zero_point_energy_mev_per_atom": 24.4}, "vibrations": {"method": "Our sums over the same harmonic r²SCAN+rVV10 modes and Allen–Feldman diffusivities of our DFT code, with the cells pooled. A participation ratio is 1 where all atoms share a mode's energy equally.", "known_error": "They weren't checked against measurements. In four cells of various glasses, VASP's wavenumbers agreed within about 5 cm⁻¹ (root mean square). So small a cell describes the lowest band poorly, and overstates a localised mode's participation ratio.", "columns": ["per cent of the modes", "their mean diffusivity in mm²/s", "per cent of the conductivity at 300 K", "their mean participation ratio at Γ", "per cent of the infrared intensity at Γ, by the Born charges of cell 2"], "by_wavenumber_per_cm": {"0 to 20": [2.0, 0.559, 10.2, 0.25, 0.3], "20 to 40": [8.6, 0.303, 24.1, 0.39, 2.5], "40 to 60": [11.9, 0.212, 23.2, 0.41, 5.1], "60 to 80": [12.7, 0.16, 18.7, 0.43, 7.3], "80 to 100": [10.0, 0.112, 10.3, 0.44, 6.5], "100 to 120": [6.1, 0.065, 3.6, 0.3, 7.5], "120 to 140": [5.2, 0.039, 1.8, 0.21, 6.8], "140 to 160": [4.9, 0.028, 1.2, 0.15, 10.3], "160 to 180": [5.1, 0.02, 0.9, 0.11, 8.6], "180 to 200": [6.3, 0.021, 1.1, 0.11, 12.1], "200 to 220": [9.0, 0.025, 1.9, 0.17, 12.5], "220 to 240": [9.1, 0.025, 1.9, 0.17, 12.5], "240 to 260": [6.8, 0.016, 0.9, 0.12, 6.3], "260 to 280": [2.2, 0.006, 0.1, 0.06, 1.7], "280 to 300": [0.2, 0.001, 0.0, 0.03, 0.1]}}, "run_times": ["r²SCAN+rVV10 relaxation, perturbation theory with a field and Allen–Feldman sums in our DFT code, 2 runs (100 atoms): 995 to 1,176 s each on 16 vCPUs (AMD EPYC).", "r²SCAN+rVV10 relaxation, perturbation theory and Allen–Feldman sums in our DFT code, 5 runs (100 atoms): 902 to 1,100 s each on 16 vCPUs (AMD EPYC)."]}